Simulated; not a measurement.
{"material": "amorphous Mo₆₄Nb₃₆", "family": "amorphous metals", "design": {"base": "Mo", "second": "Nb", "second_percent": 36, "third": null, "third_percent": 0, "fourth": null, "fourth_percent": 0}, "nominal_atomic_percent": {"Mo": 64.0, "Nb": 36.0}, "method": "One cell of this glass, which learned potentials quenched from the melt and DFT then relaxed. One cell's values scatter about the glass's. So fast a quench leaves more disorder than a real glass has, and the composition may really crystallise or unmix. VASP then calculated the cells in r²SCAN at one k-point, without spin. A cell counts as relaxed if no force is over 0.15 eV/Å. For the moduli, our DFT code relaxed the atoms of this cell further, to a tolerance of 0.01 eV/Å, in r²SCAN at one k-point, at VASP's volume and with spin treated as in VASP. No atom moved by more than 0.02 Å. Our DFT code then relaxed the atoms again under each of six strains, at ±1%. A cell gives no moduli if an atom then moves by over 0.15 Å. One k-point is coarse for a metal, so a finer mesh could move the moduli either way. The moduli are Voigt's averages, an upper bound. Neighbours are counted within the mean of their solid-angle shells, and their means are over the atoms. The mean bond length is over all those pairs. The check against measurements used each kind of bond's median instead, and not this mean. The formation energy is from the elements' crystals and molecules, whose runs had their own cutoff and k-meshes, with no correction.", "check_against_measurements": {"summary": "Against measurements on amorphous metals, this method's mean error, and its root-mean-square error in a change, were: density 3% high and 9% (31 cases); Young's modulus 9% low and 17% (58 cases, and 2 with no value). Over amorphous materials of all sorts, they were 1% high and 2% for 50 bond lengths, and 1% high and 13% for 53 coordination numbers. No formation energy or thermal conductivity was compared. Magnetisations were compared almost only for alloys rich in Fe, Co and Ni. The spins start parallel, so a dilute alloy can keep a moment here and really be no ferromagnet, as Co₄₅Y₅₅ did, with 0.12 T. Moduli for which DFT relaxed the atoms under strain, as here, weren't compared with measurements. In those that were, a learned potential proposed how the atoms shift, which relaxes them less fully, and so gives stiffer values. So this record's method is probably further below measured moduli, on average, than that comparison shows.", "properties": {"density": {"bar": "missed, with an error in a change of 9%, against a bar of 5.5% and 80% for predicting no change", "least_change_taken_as_resolved": "10%"}, "Young's modulus": {"bar": "unchecked", "least_change_taken_as_resolved": "22%"}}}, "atoms_in_the_cell": {"Mo": 64, "Nb": 36}, "density_g_per_cm3": 9.28, "youngs_modulus_gpa": 119.02, "mean_coordination": 12.88, "mean_bond_length_angstrom": 2.951, "formation_energy_ev_per_atom": 0.244, "bulk_modulus_gpa": 209.86, "shear_modulus_gpa": 42.342, "failures": [], "structure_from_the_learned_potential": {"cubic_cell_side_angstrom": 11.925, "positions_angstrom": {"Mo": [[1.765, 5.883, 7.82], [7.48, 8.74, 4.386], [4.771, 5.057, 3.337], [10.257, 0.841, 8.426], [11.035, 3.059, 4.889], [6.844, 8.654, 6.925], [8.813, 5.009, 7.352], [5.502, 4.524, 0.366], [6.468, 3.584, 5.069], [8.563, 3.0, 9.135], [5.94, 9.091, 0.207], [0.036, 8.236, 4.274], [2.985, 4.984, 0.569], [1.438, 4.066, 5.617], [9.334, 5.716, 1.494], [3.979, 0.965, 8.357], [11.914, 5.276, 0.632], [1.016, 1.595, 9.845], [11.301, 6.481, 8.558], [7.131, 11.255, 0.94], [10.796, 0.712, 5.844], [8.734, 7.352, 9.059], [3.213, 9.584, 6.848], [10.314, 3.198, 2.217], [4.017, 5.002, 9.643], [10.694, 0.555, 3.253], [9.051, 4.655, 4.495], [11.149, 11.417, 10.313], [2.3, 4.609, 3.129], [6.467, 8.531, 9.544], [6.169, 1.856, 0.487], [5.456, 10.418, 5.031], [6.028, 2.592, 10.072], [8.662, 1.395, 1.526], [10.631, 10.186, 6.63], [8.226, 11.266, 6.139], [8.653, 2.365, 6.625], [2.817, 9.26, 4.007], [2.608, 11.508, 10.215], [8.531, 0.768, 10.839], [4.501, 11.726, 0.684], [2.068, 0.414, 0.732], [6.449, 6.165, 7.383], [3.139, 9.549, 1.054], [1.398, 8.911, 9.251], [9.892, 10.74, 1.141], [5.973, 1.078, 3.018], [0.692, 10.484, 2.392], [3.855, 9.336, 10.303], [8.626, 9.659, 11.017], [7.196, 3.706, 2.575], [11.431, 0.732, 0.758], [5.48, 9.691, 2.63], [8.539, 1.878, 4.166], [7.004, 6.138, 4.931], [10.964, 8.142, 1.765], [7.153, 0.909, 8.289], [7.853, 6.933, 11.526], [4.036, 7.178, 2.079], [10.78, 9.152, 8.968], [9.47, 7.059, 3.772], [7.876, 11.294, 3.476], [1.142, 1.694, 6.766], [9.846, 5.091, 10.199]], "Nb": [[6.866, 5.281, 9.742], [5.429, 10.702, 7.751], [3.92, 2.556, 2.077], [2.196, 6.732, 4.791], [3.407, 11.742, 3.179], [0.708, 9.772, 11.771], [2.079, 7.015, 10.823], [6.666, 6.736, 2.196], [11.392, 5.834, 5.968], [10.046, 9.92, 4.002], [1.464, 7.486, 1.832], [3.241, 0.065, 5.915], [10.64, 2.69, 11.076], [9.4, 7.743, 6.435], [11.026, 7.399, 11.125], [4.919, 7.693, 4.827], [8.131, 3.78, 11.894], [8.423, 10.447, 8.634], [1.061, 4.468, 10.258], [4.855, 6.936, 11.291], [5.966, 11.514, 10.356], [1.016, 11.236, 7.965], [6.085, 0.973, 5.721], [2.739, 3.284, 8.139], [11.33, 3.471, 7.968], [0.873, 10.938, 4.947], [1.11, 2.934, 0.874], [1.186, 1.66, 3.617], [11.71, 5.42, 3.263], [3.536, 2.451, 11.036], [0.844, 8.367, 6.753], [8.315, 8.777, 1.722], [4.039, 7.43, 8.232], [4.048, 5.157, 6.245], [3.716, 2.611, 5.099], [5.871, 3.367, 7.636]]}}, "structure_relaxed_by_dft": {"cubic_cell_side_angstrom": 11.929, "positions_angstrom": {"Mo": [[1.766, 5.94, 7.83], [7.48, 8.745, 4.393], [4.758, 5.123, 3.361], [10.295, 0.826, 8.369], [11.093, 3.07, 4.803], [6.933, 8.656, 6.945], [8.832, 4.974, 7.32], [5.464, 4.545, 0.378], [6.477, 3.57, 5.018], [8.543, 2.961, 9.141], [5.989, 9.101, 0.214], [0.066, 8.232, 4.26], [2.944, 5.022, 0.568], [1.496, 4.05, 5.659], [9.318, 5.691, 1.551], [3.94, 0.934, 8.376], [11.918, 5.292, 0.595], [0.988, 1.55, 9.866], [11.316, 6.439, 8.589], [7.147, 11.277, 0.915], [10.771, 0.669, 5.817], [8.688, 7.356, 9.065], [3.176, 9.582, 6.928], [10.335, 3.221, 2.176], [3.972, 5.03, 9.649], [10.717, 0.498, 3.279], [9.085, 4.661, 4.508], [11.103, 11.445, 10.314], [2.312, 4.55, 3.173], [6.435, 8.532, 9.551], [6.127, 1.89, 0.47], [5.448, 10.428, 5.046], [5.966, 2.642, 10.037], [8.703, 1.43, 1.463], [10.425, 10.133, 6.62], [8.196, 11.294, 6.128], [8.649, 2.373, 6.566], [2.803, 9.284, 4.096], [2.531, 11.486, 10.215], [8.521, 0.801, 10.824], [4.532, 11.711, 0.725], [2.124, 0.416, 0.744], [6.451, 6.144, 7.36], [3.155, 9.532, 1.015], [1.369, 8.891, 9.25], [9.907, 10.795, 1.159], [6.007, 1.108, 3.002], [0.702, 10.538, 2.373], [3.864, 9.365, 10.242], [8.714, 9.665, 11.018], [7.232, 3.718, 2.561], [11.474, 0.799, 0.767], [5.531, 9.66, 2.635], [8.61, 1.889, 4.12], [7.036, 6.12, 4.933], [11.008, 8.186, 1.714], [7.117, 0.926, 8.289], [7.889, 6.946, 11.551], [4.049, 7.225, 2.125], [10.77, 9.128, 8.947], [9.493, 7.068, 3.726], [7.886, 11.316, 3.468], [1.169, 1.671, 6.74], [9.831, 5.057, 10.199]], "Nb": [[6.844, 5.315, 9.751], [5.424, 10.7, 7.736], [3.926, 2.571, 2.112], [2.241, 6.73, 4.872], [3.446, 11.74, 3.195], [0.682, 9.795, 11.773], [2.084, 7.075, 10.914], [6.687, 6.695, 2.163], [11.42, 5.818, 5.98], [10.047, 9.879, 3.998], [1.495, 7.524, 1.885], [3.238, 0.037, 5.934], [10.655, 2.706, 11.082], [9.388, 7.568, 6.469], [11.017, 7.37, 11.122], [4.92, 7.687, 4.881], [8.069, 3.828, 11.882], [8.368, 10.475, 8.692], [1.085, 4.457, 10.244], [4.839, 6.931, 11.309], [5.918, 11.533, 10.374], [0.958, 11.246, 7.932], [6.072, 0.988, 5.69], [2.757, 3.234, 8.201], [11.323, 3.426, 7.938], [0.861, 10.938, 4.979], [1.149, 2.951, 0.854], [1.214, 1.634, 3.619], [11.767, 5.45, 3.246], [3.511, 2.449, 11.078], [0.764, 8.421, 6.741], [8.368, 8.784, 1.717], [4.046, 7.406, 8.239], [4.044, 5.124, 6.277], [3.71, 2.602, 5.107], [5.885, 3.394, 7.577]]}}, "run_times": ["melt and quench on the learned potential PET-MAD-S 1.6, 6 runs (100 atoms): 4,388 to 8,503 s each on 4 vCPUs (AMD EPYC, Intel Xeon).", "tight r²SCAN relaxation in our DFT code, 5 runs (100 atoms): 35 to 80 s each on 16 vCPUs (AMD EPYC).", "r²SCAN relaxations in our DFT code at a strain of each sign, 20 runs (100 atoms): 67 to 164 s each on 16 vCPUs (AMD EPYC, Intel Xeon)."]}